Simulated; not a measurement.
{"material": "amorphous Ge₂₉Sb₁₈S₅₃", "nominal_atomic_percent": {"Ge": 29.0, "S": 53.0, "Sb": 18.0}, "how_its_cells_were_made": "A learned potential (a NEP) cooled 6 melts of about 100 atoms (starting temperature 1200 K) at 0.7 K/ps, under 0.3 GPa, and another, PET-MAD, annealed them. VASP, in r²SCAN+rVV10 without spin, then relaxed each glass's atoms and volume at 0 K. The melts were cooled under a load, which was chosen to bring six trial glasses near their measured densities. So fast a quench leaves more disorder than a real glass has, and the composition may really crystallise or unmix.", "cell": "Number 3 of 6. One cell's values scatter about the glass's.", "atoms_in_the_cell": {"Ge": 29, "S": 53, "Sb": 18}, "structure": {"method": "A learned potential's quench, last relaxed in r²SCAN+rVV10 by our DFT code.", "cubic_cell_side_angstrom": 13.729, "positions_angstrom": {"Ge": [[7.14, 4.03, 11.84], [4.47, 13.7, 3.12], [9.32, 1.11, 12.51], [11.34, 6.74, 8.86], [12.49, 8.07, 13.32], [1.94, 12.76, 0.7], [8.98, 3.89, 8.51], [7.99, 2.46, 6.69], [7.98, 7.45, 6.43], [6.02, 10.54, 3.62], [4.21, 1.53, 13.22], [1.43, 7.5, 3.05], [0.23, 7.15, 7.12], [6.13, 5.52, 1.25], [9.16, 11.36, 4.97], [11.66, 0.31, 11.88], [2.06, 13.6, 11.29], [5.95, 4.6, 4.78], [3.97, 6.05, 5.17], [0.78, 1.66, 4.96], [7.95, 11.7, 12.64], [4.42, 7.59, 7.09], [11.85, 13.69, 4.96], [6.33, 11.24, 9.2], [10.5, 10.03, 1.91], [4.22, 5.48, 13.42], [1.4, 8.54, 8.83], [10.89, 3.44, 4.64], [12.98, 11.29, 12.44]], "S": [[3.95, 11.26, 3.4], [10.3, 12.77, 3.66], [11.93, 8.32, 7.43], [7.92, 5.73, 4.66], [2.2, 3.03, 9.99], [5.86, 3.08, 6.44], [10.24, 2.82, 13.52], [12.95, 5.32, 9.29], [6.27, 6.49, 7.68], [9.87, 5.67, 7.43], [12.44, 1.65, 3.63], [12.4, 13.14, 0.04], [3.04, 0.6, 7.76], [12.98, 10.49, 2.32], [1.78, 10.77, 8.65], [3.29, 7.23, 8.99], [13.23, 5.83, 13.19], [7.83, 12.52, 10.58], [9.96, 11.26, 7.03], [0.6, 8.5, 10.94], [2.22, 1.24, 2.98], [11.4, 1.02, 6.85], [10.38, 4.42, 2.59], [4.81, 10.22, 10.78], [10.87, 7.69, 1.38], [0.02, 12.52, 5.28], [8.87, 2.27, 4.67], [7.23, 10.22, 1.79], [8.53, 13.37, 0.31], [4.93, 9.76, 6.95], [9.65, 9.35, 4.11], [2.6, 4.06, 0.3], [4.34, 0.14, 11.08], [10.48, 7.52, 10.76], [7.67, 9.18, 9.29], [2.72, 4.36, 5.92], [7.35, 1.83, 11.53], [3.14, 7.31, 12.79], [7.01, 12.0, 4.99], [12.99, 2.15, 11.48], [7.9, 5.1, 13.62], [1.81, 1.11, 13.18], [4.4, 13.22, 0.78], [12.36, 12.45, 10.45], [6.12, 8.42, 4.4], [7.65, 0.44, 7.57], [3.58, 6.73, 3.01], [6.8, 8.26, 12.97], [1.84, 11.6, 12.25], [10.43, 2.57, 9.5], [8.12, 5.15, 10.17], [9.71, 10.26, 12.6], [4.99, 4.55, 11.46]], "Sb": [[0.05, 5.24, 2.9], [1.41, 8.88, 5.34], [12.76, 10.27, 4.8], [1.15, 6.14, 11.42], [11.29, 6.48, 3.53], [9.92, 9.85, 10.19], [2.92, 11.15, 6.54], [5.68, 10.4, 13.38], [0.22, 4.4, 5.64], [7.59, 7.48, 2.65], [0.99, 9.16, 1.02], [4.31, 2.0, 9.29], [0.95, 1.09, 9.12], [2.99, 3.67, 2.72], [5.87, 3.19, 2.53], [9.9, 13.42, 8.32], [5.85, 7.95, 10.72], [11.29, 3.95, 11.46]]}}, "density": {"method": "The volume that VASP's r²SCAN+rVV10 gave after the learned potential's quench.", "known_error": "It was about 4% under the measured density in 32 chalcogenide glasses and films.", "g_per_cm3": 3.85}, "thermal_conductivity": {"method": "Calculated by the harmonic theory of Allen and Feldman, in r²SCAN+rVV10 without spin, by our plane-wave PAW DFT code. That relaxed the cell's atoms again at its volume, to 0.003 eV/Å, and found its force constants by perturbation theory, at 300 eV and Γ. They were interpolated to 4×4×4 wavevectors. The long-ranged forces of the Born charges are left out in this cell, and the levels there are smeared by 0.05 eV. A mode's diffusivity sums its couplings to the others by the heat flux, and we gave that sum's delta function a Gaussian's standard deviation of 0.52 meV, which is four spacings of the lower half of the modes. The modes have Bose–Einstein statistics, and the structure is frozen at every temperature. Anharmonicity, the long free paths of sound waves, any electrons' heat and a film's interfaces are left out.", "known_error": "It usually reads low, and it failed its check on changes. For about 35 chalcogenide glasses and films at room temperature, it gave a median of about 0.75 of the measured value, and 0.6 to 1.15 for eight in ten. Most bulk selenides read about 0.7, as did Ge₂Sb₂Te₅, the best-measured film, while one laboratory's films and two Te-rich glasses mostly read high. It followed the changes among bulk Ge–Ga–Se glasses, but among like tellurides it did worse than assuming none. Other temperatures are unchecked, and many such glasses soften or crystallise below 600 K.", "at_300_k_w_per_m_k": 0.194, "along_x_y_and_z_at_300_k_w_per_m_k": [0.199, 0.207, 0.177], "by_temperature_w_per_m_k": {"100 K": 0.162, "150 K": 0.179, "200 K": 0.187, "250 K": 0.192, "300 K": 0.194, "400 K": 0.197, "500 K": 0.198, "600 K": 0.199}, "notes_on_the_results": {"cautions": ["Its response to a field was very uneven, or off by over 10% by the program's estimate, so it was run again without the field."]}}, "run_times": ["r²SCAN+rVV10 relaxation, perturbation theory with a field and Allen–Feldman sums in our DFT code (100 atoms): 638 s on 16 vCPUs (AMD EPYC).", "r²SCAN+rVV10 relaxation, perturbation theory and Allen–Feldman sums in our DFT code (100 atoms): 612 s on 16 vCPUs (AMD EPYC)."]}